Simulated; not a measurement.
{"formula": "Hf2ON2", "space_group": "P1", "property": "point defect", "of": {"defect": "Al on Hf's site", "site": ["Hf", "1a", 0.3003, 0.0375, 0.7523]}, "method": {"name": "r²SCAN supercell at one k-point, searched from several starting structures in PBEsol, corrected for its size, and set against HSE06's band edges", "program": "VASP 6.6.1, with our DFT code for the band edges and the permittivity, and pydefect 0.10.1 for the correction", "known_error": "Twenty-four acceptors' levels were 0.26 eV from measured ones on average, and mostly too deep, and localised holes were up to 0.8 eV too deep; formation energies were 0.5 eV off for Schottky and Frenkel pairs, nearly all in halides, and a like calculation of neutral oxygen vacancies was 0.8 eV off."}, "notes": ["Charges from +1 to −1 were calculated, in a supercell of 80 atoms whose images lie 10.0 Å apart. There, at one mean-value k-point, away from Γ, VASP relaxed eleven defect structures with PBEsol, and then, with r²SCAN, the best at each charge that the defect held. A relaxation stops, often at its first step in the second functional, once it is predicted to gain under 4 meV more in the first or 8 meV in the second, and that gain is counted. One that runs out of steps may have up to 50 meV left. The size correction (after Kumagai and Oba) uses a static permittivity of 24 to 26 by axis. Of three sites it is on the one that is lowest at a charge of −1, by 0.09 and 0.44 eV in PBEsol. Its other charges were started only there, and on another site its levels may differ. Of the 16 sites that Hf has, only three were calculated.", "N₂ and O₂ are taken as no richer than at 1000 K and 1 bar, and all else is at 0 K.", "The remaining notes are on the crystal's structure and ground state.", "The gap in r²SCAN is typically 20 to 30% too narrow, by our tests."], "caution": "Some of these results are doubtful; see the notes after them.", "values": {"host_band_gap_eV": 3.16, "stable_charges": [0, -1], "further_charges_may_be_stable": true, "transition_levels": [{"charges": "0/-1", "above_valence_band_eV": 0.44, "below_conduction_band_eV": 2.72, "kind": "hole localised at the defect"}], "formation_energy_with_fermi_level_at_valence_band_top_eV": {"0": 3.4, "-1": 3.83}, "formation_energy_with_fermi_level_in_mid_gap_eV": 2.25, "growth_for_these_energies": {"favours_the_defect": "most", "chemical_potentials_from_elements_at_0_K_eV": {"Al": -2.23, "Hf": -3.0}, "in_equilibrium_with": ["N₂ gas at 1000 K and 1 bar", "solid Hf₃N₄ from the Materials Project", "solid AlN from the Materials Project"]}, "unpaired_electrons": {"0": 1, "-1": 0}}, "structure": {"cell": {"a": 8.684, "b": 8.703, "c": 8.708, "alpha": 109.33, "beta": 109.51, "gamma": 109.39}, "sites": [["Hf", "1a", 0, 0, 0], ["Hf", "1a", 0.0101, 0.5, 0.5016], ["Hf", "1a", 0.036, 0.2511, 0.7815], ["Hf", "1a", 0.2265, 0.4716, 0.2614], ["Hf", "1a", 0.2621, 0.2144, 0.4668], ["Hf", "1a", 0.2725, 0.7152, 0.9689], ["Hf", "1a", 0.3003, 0.0375, 0.7523], ["Hf", "1a", 0.4831, 0.7432, 0.7117], ["Hf", "1a", 0.5101, 0.001, 0.4894], ["Hf", "1a", 0.5303, 0.5073, 0.0077], ["Hf", "1a", 0.5488, 0.2533, 0.2856], ["Hf", "1a", 0.7275, 0.9585, 0.2493], ["Hf", "1a", 0.7551, 0.7825, 0.5299], ["Hf", "1a", 0.7696, 0.2968, 0.0369], ["Hf", "1a", 0.7929, 0.5306, 0.7409], ["Hf", "1a", 0.9803, 0.7546, 0.2206], ["O", "1a", 0.0552, 0.9895, 0.766], ["O", "1a", 0.0639, 0.7807, 0.0134], ["O", "1a", 0.2375, 0.7772, 0.7392], ["O", "1a", 0.2675, 0.2704, 0.7287], ["O", "1a", 0.2849, 0.238, 0.2262], ["O", "1a", 0.2885, 0.5127, 0.0482], ["O", "1a", 0.5558, 0.0291, 0.7769], ["O", "1a", 0.7884, 0.2304, 0.2672], ["N", "1a", 0.0089, 0.4627, 0.7349], ["N", "1a", 0.024, 0.5448, 0.2754], ["N", "1a", 0.2409, 0.9575, 0.475], ["N", "1a", 0.2532, 0.4657, 0.5156], ["N", "1a", 0.4645, 0.9669, 0.2257], ["N", "1a", 0.4765, 0.727, 0.45], ["N", "1a", 0.5003, 0.2602, 0.0321], ["N", "1a", 0.5177, 0.7343, 0.9622], ["N", "1a", 0.5436, 0.2743, 0.5446], ["N", "1a", 0.7433, 0.4907, 0.9544], ["N", "1a", 0.7447, 0.7663, 0.7746], ["N", "1a", 0.7518, 0.7271, 0.2706], ["N", "1a", 0.7752, 0.5336, 0.4843], ["N", "1a", 0.7886, 0.047, 0.5361], ["N", "1a", 0.9653, 0.2254, 0.984], ["N", "1a", 0.9786, 0.0157, 0.2351]], "relaxed_in": "r²SCAN", "starting_structure": "a calculated one from the Materials Project"}, "ground_state": {"method": "r²SCAN", "program": "our DFT code", "energy_above_hull_meV_per_atom": 6, "magnetic_order": "none"}, "notes_on_the_results": {"notes": ["Aligned by the mean electrostatic potential, HSE06's valence-band top lies 0.46 eV below r²SCAN's, and its conduction-band bottom 0.25 eV above r²SCAN's, whose gap is 2.45 eV with the supercell's settings. These values leave out spin–orbit coupling, which hardly changes the ground state's gap. Unless it is said below, a deep level stays put while those edges move, so its depth changes by that edge's shift.", "At the level (0/−1) the hole is localised on a single N (one with 1 Al and 3 Hf neighbours). Its energy is taken from the orbital that it empties, in the distorted cell with that orbital filled, since r²SCAN would spread it out, and moves with the valence-band top from r²SCAN to HSE06. In our tests holes that spread this far over their neighbours came out 0.2 to 0.3 eV too deep in a cell of the usual size. It isn't known whether the defect can turn positive, since no starting structure put a second hole into the first one's distortion.", "At a charge of −1, it has 4 O at 1.94 to 2.39 Å and 2 N at 2.01 Å, where Hf had 4 O at 2.08 to 2.20 Å and 2 N at 2.10 to 2.13 Å. At a charge of 0 the defect has the localised hole. 44% of its orbital is on one N, with 9% on one Hf and 8% on another N nearby. The first N's bond to Al, of 2.00 Å, hardly changes, and its 3 bonds to Hf, of 2.13 to 2.22 Å, lengthen by between 0.07 and 0.15 Å.", "These energies put the crystal 3 meV per atom above its competing phases of other formulas, which is within the functional's error, so it is taken as level with them, which narrows the chemical potentials' range or fixes them.", "The following capture's numbers are only for information, and aren't settled, since the carrier is loosely trapped, and in GaN such a one's emission came out 0.8 eV too low. At a charge of 0 the defect can capture an electron from the conduction-band bottom, which frees 2.72 eV. The atoms then move, by 2.1 amu^½ Å in mass-weighted distance, and give 0.68 eV to phonons, so the emission peaks at 2.04 eV. Of that relaxation, 0.21 eV is the correction for the cell's size, mostly for the ions' polarisation beyond it. The motion and its forces are only those within the cell. By the forces that set off that motion, the phonons' mean energy is 56 meV, and so the Huang–Rhys factor is 12. That makes the band 0.46 eV wide at half its height in the cold, and 0.51 eV at 300 K. The two states' parabolas cross 1.5 eV up, which is the classical barrier to capture without light. Any error in HSE06's gap passes into these energies.", "By this method a hole also traps itself in the perfect crystal, by perhaps 0.25 eV, so no more than the rest of its depth binds it to the defect.", "Only the nearest neighbours are listed, so longer bonds may be left out. HSE06 often makes so wide a gap too narrow, by a few tenths of an eV or, in the widest, by over 2 eV, so levels may lie further from one edge or both than is given, and one just inside the true gap may be missed. The edges' error also passes into the formation energies of charged states, and of those with a shallow or localised carrier.", "The remaining notes are on the crystal's structure and ground state.", "The crystal lies 6 meV per atom above another structure of this formula, one from the Materials Project in space group P1 too but with its atoms arranged differently."]}, "run_times": {"this_property": ["Our DFT code, r²SCAN single point (40 atoms, 3×3×3 k-mesh): 17 s on 16 vCPUs (AMD EPYC).", "Our DFT code, HSE06 single point with band energies (40 atoms, 3×3×3 k-mesh, bands at 3 k-points): 11 min on 32 vCPUs (Intel Xeon).", "Our DFT code, r²SCAN single point with band energies (40 atoms, 48 k-points, bands at 4 k-points): 1.7 min on 16 vCPUs (Intel Xeon).", "Our DFT code, r²SCAN DFPT Γ-point phonons, permittivity and Born charges with their ground state (40 atoms, 3×3×3 k-mesh, further k-points of its own for the field's response): 9.5 min on 16 vCPUs (AMD EPYC).", "pydefect, finite-size charge corrections, 18 runs: 1 to 4 s each on 4 vCPUs, summing to 45 s.", "Its runs, timed or not, include those on the perfect crystal, and any on an element, but not those behind its hull of competing phases."]}}